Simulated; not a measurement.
{"formula": "Cu5Sb", "space_group": "Cmmm", "property": "plasma frequency and Fermi velocity", "method": {"name": "r²SCAN", "program": "The DFT code and BoltzTraP2 26.3.1", "known_error": "In our tests on 28 metals, its plasma frequencies missed the measured ones by 13% in the median and were mostly too high, most of all in the magnets Fe and FeSn, at 1.7 and 2.6 times the measured."}, "notes": ["BoltzTraP2 interpolated the bands from 1035 irreducible k-points. The sums over the Fermi surface are at 300 K, without spin–orbit coupling. The plasma frequency is Drude's, unscreened. All electrons are taken to have one mean free path λ, which isn't calculated. Correlations that make electrons heavier are left out."], "values": {"plasma_frequency_eV": 7.28, "rms_fermi_velocity_1e5_m_per_s": 9.63, "resistivity_times_mean_free_path_1e-16_ohm_m2": 9.24, "lowest_plasma_frequency_eV": 6.91, "highest_plasma_frequency_eV": 7.54, "resistivity_times_mean_free_path_along_best_axis_1e-16_ohm_m2": 8.86, "resistivity_times_mean_free_path_along_worst_axis_1e-16_ohm_m2": 10.1}, "structure": {"cell": {"a": 3.795, "b": 11.166, "c": 3.782}, "sites": [["Cu", "2a", 0, 0, 0], ["Cu", "4i", 0, 0.3238, 0], ["Cu", "4j", 0, 0.1726, 0.5], ["Sb", "2c", 0.5, 0, 0.5]], "relaxed_in": "r²SCAN", "starting_structure": "a calculated one from the Alexandria database"}, "ground_state": {"method": "r²SCAN", "program": "dft", "energy_above_hull_meV_per_atom": 83, "magnetic_order": "none"}, "notes_on_the_results": {"notes": ["The plasma frequency is 7.54 eV along a, 7.38 along b and 6.91 along c, with a root mean square of 7.28. On their own k-mesh, these sums have 0.29 states per eV and atom at the Fermi level.", "The resistivity times λ is 8.86 × 10⁻¹⁶ Ω m² along b, 8.88 along a and 10.1 along c, with a harmonic mean of 9.24."]}, "run_times": {"this_property": ["r²SCAN single point with band energies, 3 runs (6 atoms, 576 k-points): from 17 s (bands at 156 k-points) to 29 s (bands at 320 k-points) on 4 vCPUs (AMD EPYC), summing to 66 s.", "r²SCAN single point with band energies, 2 runs (6 atoms, 576 k-points): 10 s (bands at 436 k-points) and 12 s (bands at 1,035 k-points) on 16 vCPUs (AMD EPYC).", "BoltzTraP2, band interpolation and Boltzmann transport, 3 runs (6 atoms, 4 bands): from 10 s (156 irreducible k-points) to 12 s (1,035 irreducible k-points) on 4 vCPUs (AMD EPYC), summing to 32 s.", "Together these used 12 vCPU-minutes."]}}